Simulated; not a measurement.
{"formula": "TaB2", "space_group": "P6/mmm", "property": "relaxed structure and ground state", "method": {"name": "revPBE+D3", "program": "dft", "in_general": "The crystal is relaxed with density functional theory in a plane-wave PAW code, using revPBE+D3, with spin. That is revPBE, a GGA functional, with the D3(BJ) correction for dispersion forces. DFT starts from a learned potential's guess (PET-MAD or PET-OMat) where that lies near the starting structure, and from the starting structure too where the guess goes far. A few collinear magnetic orders are tried wherever a moment survives, and the relaxation keeps the starting symmetry unless such an order lowers it. All this is at 0 K, for perfectly ordered crystals, without zero-point energy, spin–orbit coupling or a Hubbard U."}, "values": {"volume_Å3_per_atom": 8.88, "density_g_per_cm3": 12.62, "formation_energy_eV_per_atom": -0.779, "band_gap_eV": 0.0, "magnetic_order": "none"}, "structure": {"cell": {"a": 3.066, "c": 3.273}, "sites": [["Ta", "1a", 0, 0, 0], ["B", "2d", "1/3", "2/3", 0.5]], "relaxed_in": "revPBE+D3", "starting_structure": "a measured one from the Crystallography Open Database", "before_relaxation": {"space_group": "P6/mmm", "cell": {"a": 3.098, "c": 3.24}, "sites": [["Ta", "1a", 0, 0, 0], ["B", "2d", "1/3", "2/3", 0.5]]}}, "measured": ["Measured at an unlisted temperature: a = 3.098 Å and c = 3.240 Å (Rieger et al., Monatshefte für Chemie - Chemical Monthly, 1965; COD 1510838). The relaxed volume is 1.1% smaller."], "notes_on_the_results": {"notes": ["Relaxed TaB₂: space group P6/mmm, 3 atoms in the primitive cell, 8.88 Å³ per atom, 12.62 g/cm³", "Neighbours: Ta has 12 B at 2.41 Å and 8 Ta (6 at 3.07 and 2 at 3.27 Å). B has 3 B at 1.77 Å and 6 Ta at 2.41 Å.", "Formation energy: −0.779 eV per atom, from bcc Ta (space group Im-3m) and α-rhombohedral B (space group R-3m).", "Magnetism: no moments. No lower state came from starting with parallel spins.", "Band gap (revPBE+D3): none, so it is a metal. The density of states at the Fermi level, averaged over about 0.1 eV, is 0.32 per eV per atom."]}, "run_times": {"this_calculation": ["revPBE+D3 single point, 4 runs (3 atoms): from 1 s (1,584 k-points, light settings) to 4 s (448 k-points, spin-polarised) on 4 vCPUs (Intel Xeon), summing to 10 s.", "revPBE+D3 relaxation, 2 runs (3 atoms, 5 steps): 3 s (1,584 k-points) and 12 s (9,680 k-points) on 4 vCPUs (Intel Xeon).", "revPBE+D3 single point with band energies (3 atoms, 2,028 k-points, bands at 540 k-points): 2 s on 4 vCPUs (Intel Xeon).", "s-dftd3, D3 dispersion energies at several volumes (3 atoms): 1 s on 4 vCPUs (AMD EPYC).", "Together these used 1.9 vCPU-minutes."]}}